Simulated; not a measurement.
{"formula": "HoNi5Si3", "space_group": "Pnma", "property": "Bader charges", "method": {"name": "r²SCAN, with Bader's analysis of the density", "program": "our DFT code", "known_error": "In our tests on ten compounds of lanthanides with 4f in the core, our DFT code's charge on the lanthanide was 0.03 to 0.08 e higher than VASP's, and no other element's differed by more."}, "notes": ["Sites are numbered by element in the order of the structure's list, and are given only where an element's atoms differ by 0.05 e or more.", "A Bader charge is not an oxidation state: in a salt it's usually smaller, and in an alloy it also counts how the atoms share the space.", "Our own script averages the atoms' charges, and gives any maximum of the density on a bond between two like atoms of a non-metal or metalloid to those atoms.", "Electrons between the atoms, as in an electride, count as an atom's unless the density has a maximum there.", "The remaining notes are on the crystal's structure and ground state.", "Ho is calculated as trivalent, with its 4f electrons held in the core, so their moment and levels are left out. Its PAW file is pslibrary's, regenerated with an added f projector that was set by agreement with VASP."], "values": {"mean_charges_e": {"Ho": 1.63, "Ni": -0.42, "Si": 0.15}, "charges_of_unlike_sites_e": {"Ni1": -0.5, "Ni2": -0.25, "Ni3": -0.6, "Ni4": -0.42, "Ni5": -0.33, "Si1": 0.13, "Si2": 0.2, "Si3": 0.14}, "mean_basin_volumes_Å3": {"Ho": 14.4, "Ni": 12.4, "Si": 12.6}}, "structure": {"cell": {"a": 18.533, "b": 3.755, "c": 6.567}, "sites": [["Ho", "4c", 0.1439, 0.25, 0.1232], ["Ni", "4c", 0.0154, 0.25, 0.3848], ["Ni", "4c", 0.1152, 0.25, 0.6448], ["Ni", "4c", 0.2934, 0.25, 0.9314], ["Ni", "4c", 0.3006, 0.25, 0.3158], ["Ni", "4c", 0.4945, 0.25, 0.6342], ["Si", "4c", 0.2375, 0.25, 0.6226], ["Si", "4c", 0.414, 0.25, 0.92], ["Si", "4c", 0.426, 0.25, 0.3443]], "relaxed_in": "r²SCAN", "starting_structure": "a calculated one from the Materials Project"}, "ground_state": {"method": "r²SCAN", "program": "our DFT code", "energy_above_hull_meV_per_atom": 0, "magnetic_order_without_4f_moments": "none"}, "run_times": {"this_property": ["Our DFT code, r²SCAN single point with Bader charges (36 atoms, 200 k-points): 82 s on 16 vCPUs (AMD EPYC)."]}}